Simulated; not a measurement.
{"formula": "La6YIn", "space_group": "P4/mmm", "property": "plasma frequency and Fermi velocity", "method": {"name": "r²SCAN", "program": "The DFT code and BoltzTraP2 26.3.1", "known_error": "In our tests on 28 metals, its plasma frequencies missed the measured ones by 13% in the median and were mostly too high, most of all in the magnets Fe and FeSn, at 1.7 and 2.6 times the measured."}, "notes": ["BoltzTraP2 interpolated the bands from 625 irreducible k-points. The sums over the Fermi surface are at 300 K, without spin–orbit coupling. The plasma frequency is Drude's, unscreened. All electrons are taken to have one mean free path λ, which isn't calculated. Correlations that make electrons heavier are left out.", "These are the figures of the magnetic order that is given, and can change much with that order."], "caution": "The crystal's structure or ground state is in some doubt; see the notes after the results.", "structure": {"cell": {"a": 5.182, "c": 10.451}, "sites": [["La", "1a", 0, 0, 0], ["La", "1b", 0, 0, 0.5], ["La", "4i", 0, 0.5, 0.2585], ["Y", "1c", 0.5, 0.5, 0], ["In", "1d", 0.5, 0.5, 0.5]], "relaxed_in": "r²SCAN", "starting_structure": "a calculated one from the Alexandria database"}, "values": {"plasma_frequency_eV": 1.87, "rms_fermi_velocity_1e5_m_per_s": 2.2, "resistivity_times_mean_free_path_1e-16_ohm_m2": 33.6, "lowest_plasma_frequency_eV": 1.76, "highest_plasma_frequency_eV": 1.93, "resistivity_times_mean_free_path_along_best_axis_1e-16_ohm_m2": 32.1, "resistivity_times_mean_free_path_along_worst_axis_1e-16_ohm_m2": 37.1}, "ground_state": {"method": "r²SCAN", "program": "dft", "energy_above_hull_meV_per_atom": 27, "magnetic_order": "antiferromagnetic"}, "notes_on_the_results": {"notes": ["The plasma frequency is 1.93 eV in the ab plane and 1.76 along c, with a root mean square of 1.87. On their own k-mesh, these sums have 0.97 states per eV and atom at the Fermi level.", "The resistivity times λ is 32.1 × 10⁻¹⁶ Ω m² in the ab plane and 37.1 along c, with a harmonic mean of 33.6.", "The remaining notes are on the crystal's structure and ground state.", "Only some starts reach its moments, and DFT often gives such a metal moments that the real one lacks, so this one's may not be real."]}, "run_times": {"this_property": ["r²SCAN single point with band energies, 9 runs (16 atoms, 200 k-points, spin-polarised): from 57 s (bands at 20 k-points) to 4.1 min (bands at 625 k-points) on 16 vCPUs (AMD EPYC), summing to 22 min.", "BoltzTraP2, band interpolation and Boltzmann transport, 5 runs (16 atoms): from 4 s (26 bands, 46 irreducible k-points) to 13 s (30 bands, 625 irreducible k-points) on 4 vCPUs (AMD EPYC), summing to 30 s.", "Together these used 5.8 vCPU-hours."]}}